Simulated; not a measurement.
{"formula": "YCu2", "space_group": "Imma", "property": "the elastic constants, and the bulk, shear and Young's moduli", "method": {"name": "small strains, starting from the crystal as relaxed in revPBE", "program": "our DFT code", "run_in": "revPBE", "as_run": ["Our DFT code strained the relaxed crystal, in revPBE."], "in_general": "The cell is strained slightly along each independent direction, its atoms are relaxed, and the elastic constants are read from the stresses, in the ground state's own method and magnetic order. The moduli are Hill's means for a dense polycrystal at 0 K. They say how a perfect crystal gives at first, and nothing of when it yields or breaks. Our DFT code, VASP or ABINIT gives the forces and stresses, and our own scripts fit the constants to them. Outside our DFT code they also relax the atoms, and they correct VASP's stress for its cutoff."}, "notes": ["Our DFT code strained the relaxed crystal, in revPBE."], "values": {"bulk_modulus_in_GPa": 75, "shear_modulus_in_GPa": 20, "Young's_modulus_in_GPa": 56}, "structure": {"cell": {"a": 4.314, "b": 6.936, "c": 7.439}, "sites": [["Y", "4e", 0, 0.25, 0.0414], ["Cu", "8h", 0, 0.0482, 0.6648]], "relaxed_in": "revPBE", "starting_structure": "a measured one from the Crystallography Open Database"}, "notes_on_the_results": {"notes": ["Elastic constants in GPa (atoms relaxed under strains of about 2%, x along a and y in the plane of a and b): C₁₁ = 119, C₁₂ = 52.3, C₁₃ = 79.9, C₂₂ = 95.7, C₂₃ = 47.6, C₃₃ = 112, C₄₄ = 14.8, C₅₅ = 26.6, C₆₆ = 15.6.", "A polycrystal, by Hill's mean: bulk modulus 74.6 GPa, shear modulus 20.2 GPa, Young's modulus 55.7 GPa, Poisson's ratio 0.38."]}, "run_times": {"this_calculation": ["Our DFT code, revPBE relaxation in a fixed cell for the elastic constants, 6 runs (6 atoms, 16×16×16 k-mesh): from 55 s (4 steps) to 98 s (5 steps) on 16 vCPUs (AMD EPYC), summing to 7.0 min."]}}